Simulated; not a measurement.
{"formula": "BaSr2PbS4", "space_group": "Imma", "property": "band gap", "method": {"name": "HSE06, without phonons or spin–orbit coupling, but for the values that name the coupling", "program": "dft", "known_error": "In our tests on 56 compounds of Tl, Pb or Bi, HSE06 without spin–orbit coupling missed the measured gap by 0.5 eV on average, and was usually too wide."}, "notes": ["The change that spin–orbit coupling makes to the gap is from HSE06 made self-consistent with it.", "In our tests on 16 gaps under 4 eV, HSE06 with the coupling was 0.2 eV narrower than measured on average, and it can be 1 eV narrower in an ionic crystal.", "Coordinates of k are in the reciprocal axes of the conventional cell."], "values": {"band_gap_eV": 3.22, "gap_type": "indirect", "valence_top_at": "zone-boundary point k = (0.5, 0, 0.5)", "conduction_bottom_at": "Γ", "least_direct_gap_eV": 3.26, "least_direct_gap_at": "zone-boundary point k = (0.5, 0, 0.5)", "band_gap_with_spin_orbit_eV": 2.86, "gap_type_with_spin_orbit": "direct, or nearly so", "least_direct_gap_with_spin_orbit_eV": 2.86}, "structure": {"cell": {"a": 8.622, "b": 8.634, "c": 12.19}, "sites": [["Ba", "4c", 0.25, 0.25, 0.25], ["Sr", "4a", 0, 0, 0], ["Sr", "4d", 0.25, 0.25, 0.75], ["Pb", "4b", 0, 0, 0.5], ["S", "8h", 0, 0.0101, 0.7509], ["S", "8i", 0.2483, 0.25, 0.9951]], "relaxed_in": "r²SCAN+rVV10", "starting_structure": "a calculated one from the Alexandria database"}, "ground_state": {"method": "r²SCAN+rVV10", "program": "dft", "energy_above_hull_meV_per_atom": 24, "band_gap_eV": 2.72, "band_gap_with_spin_orbit_eV": 2.47, "magnetic_order": "none"}, "run_times": {"this_property": ["HSE06 single point with band energies (16 atoms, 3×3×3 k-mesh, bands at 7 k-points): 30 s on 16 vCPUs (Intel Xeon).", "HSE06 single point (16 atoms, 2×2×2 k-mesh): 16 s on 16 vCPUs (Intel Xeon).", "HSE06+SOC single point (16 atoms, 2×2×2 k-mesh): 57 s on 16 vCPUs (Intel Xeon).", "Together these used 27 vCPU-minutes."]}}